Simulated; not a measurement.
{"formula": "NiPdAu2O4", "space_group": "C2/m", "property": "relaxed structure and formation energy", "method": {"name": "r²SCAN+U (U = 2.4 eV on Ni)", "program": "dft", "known_error": "On oxides and halides with a U in our tests, it missed measured formation enthalpies by 0.03 eV per atom and volumes by 1% on average. Its competing phases and elements may have used any of our builds. Put on one zero, their energies agreed within 0.13 meV per atom in nine of ten, but about one magnetic run in fifty ended in another state."}, "notes": ["A learned potential took the relaxation's first steps, and DFT finished it. No distortion of lower symmetry was looked for, except any that an order of spins or orbitals brings, so the crystal may be unstable against one.", "The values with spin–orbit coupling rest on a further run, with no atom moved and the spins started along c. All the others leave it out.", "The hull is built from a list of measured and predicted phases of these elements, in the same method. Most of those were relaxed by a learned potential and then loosely by DFT, which in a few left the potential's cell as it was.", "The energies of the metals with a U, and of O₂, F₂ and Cl₂, each have a shift that is fitted to measured formation enthalpies.", "A label such as O1 counts that element's sites, in the structure's order.", "r²SCAN+U can choose the wrong magnetic order, or give one to a crystal that really has none."], "caution": "Some of these results are doubtful; see the notes after them.", "values": {"formation_energy_eV_per_atom": -0.661, "energy_above_hull_meV_per_atom": 0, "band_gap_eV": 0.0, "states_at_fermi_level_per_eV_per_atom": 0.06, "unenhanced_sommerfeld_coefficient_mJ_per_K2_per_mol_of_atoms": 0.15, "density_g_per_cm3": 10.37, "volume_Å3_per_atom": 12.47, "magnetic_order": "antiferromagnetic", "kind_of_order_is_decided_in_this_method": true, "net_moment_μB_per_formula_unit": 0.0, "formation_energy_with_spin_orbit_eV_per_atom": -0.662, "band_gap_with_spin_orbit_eV": 0.0, "states_at_fermi_level_with_spin_orbit_per_eV_per_atom": 0.08, "dimensions_of_bonding": 3, "is_polar": false, "nearest_neighbours_Å": {"Au–O": 2.02, "Pd–O": 2.02, "Ni–O": 2.04}, "neighbours": {"Ni": "6 O (4 at 2.04 and 2 at 2.08 Å) [NiO₆ octahedron, angles 82 to 98°]", "Pd": "6 O (2 at 2.02 and 4 at 2.04 Å) [PdO₆ octahedron, angles 82 to 98°]", "Au": "2 O at 2.02 and 2.04 Å (180° apart)", "O1": "2 Pd at 2.04 Å, 1 Au at 2.04 Å and 1 Ni at 2.08 Å", "O2": "1 Pd at 2.02 Å, 1 Au at 2.02 Å and 2 Ni at 2.04 Å"}, "shortest_distances_of_other_pairs_Å": {"Au–Au": 3.03, "Ni–Ni": 3.07, "Pd–Pd": 3.07, "Ni–Pd": 3.08, "Pd–Au": 3.48, "Ni–Au": 3.52}, "lowest_mixture_of_other_formulas": [{"formula": "Ni2PdAu3O6", "space_group": "P2/m", "share_of_atoms": 0.75, "formation_energy_eV_per_atom": -0.71, "structure_is_from": "our own calculations"}, {"formula": "Pd2AuO4", "space_group": "I4_1/a", "share_of_atoms": 0.219, "formation_energy_eV_per_atom": -0.517, "structure_is_by_analogy": true}, {"formula": "Au", "share_of_atoms": 0.031}], "energy_above_that_mixture_meV_per_atom": -15}, "structure": {"cell": {"a": 12.306, "b": 3.073, "c": 5.329, "beta": 98.01}, "sites": [["Ni", "2a", 0, 0, 0], ["Pd", "2d", 0, 0.5, 0.5], ["Au", "4i", 0.252, 0, 0.7456], ["O", "4i", 0.0844, 0, 0.688], ["O", "4i", 0.4181, 0, 0.8035]], "relaxed_in": "r²SCAN+U (U = 2.4 eV on Ni)", "before_relaxation": {"source": "a calculated one, made by putting other elements into a structure from the Materials Project or the Crystallography Open Database and relaxing it with the learned potential PET-OMat", "space_group": "C2/m", "cell": {"a": 12.336, "b": 3.139, "c": 5.38, "beta": 98.6}, "sites": [["Ni", "2a", 0, 0, 0], ["Pd", "2d", 0, 0.5, 0.5], ["Au", "4i", 0.2517, 0, 0.7424], ["O", "4i", 0.0839, 0, 0.6912], ["O", "4i", 0.4183, 0, 0.804]]}}, "notes_on_the_results": {"notes": ["The states at the Fermi level are averaged over about 0.1 eV. Its bands overlap so little that this average may be what gives it most of them, so they and the Sommerfeld coefficient are only rough.", "Through its 6 O, Ni shares edges with 2 Ni and 4 Pd. Through its 6 O, Pd shares edges with 4 Ni and 2 Pd. That count leaves out Au.", "The formation energy is relative to Ni's fitted energy, fcc Pd (ferromagnetic in r²SCAN, unlike the real metal; the moments lower that metal by about 10 meV per Pd atom), fcc Au and O₂'s fitted energy.", "Another structure of this formula, one from our own calculations in space group P2/m, lies 4 meV per atom above the crystal, which counts as a tie, and has nearly the same volume.", "Occupations of the d shells' natural orbitals, out of 1 for each spin, with U = 2.4 eV on Ni: Ni, majority 1.00 × 3, 0.99 × 2 and minority 0.99 × 3, 0.17, 0.14.", "The electrons with a U may settle in several states, and this is the lowest that a search found in this cell.", "It has no gap, as the valence and conduction bands overlap, by at least 0.11 eV.", "With spin–orbit coupling it has no gap, as the valence and conduction bands overlap by at least 0.13 eV. Without it there is none, as they overlap by at least 0.11 eV. The two overlaps come from different k-points, so a change in them needn't all be the coupling's.", "The crystal comes out as a metal with its U, which suits insulators: a U favours moments, and an order of charges or orbitals that would open a gap can be missed."]}, "run_times": {"relaxation_and_ground_state": ["r²SCAN+U single point, 12 runs: from 8 s (8 atoms, 288 k-points, light settings) to 35 s (8 atoms, 288 k-points, spin-polarised, light settings) on 4 vCPUs (AMD EPYC), summing to 3.5 min.", "r²SCAN+U single point, 10 runs (spin-polarised): from 10 s (16 atoms, 144 k-points, light settings) to 56 s (16 atoms, 480 k-points) on 16 vCPUs (AMD EPYC), summing to 3.9 min.", "r²SCAN+U search for the lowest filling of the orbitals, 2 runs (spin-polarised, light settings): 13 s (8 atoms, 30 k-points) and 19 s (16 atoms, 18 k-points) on 4 vCPUs (AMD EPYC).", "r²SCAN+U relaxation (8 atoms, 432 k-points, spin-polarised, 6 steps): 20 s on 16 vCPUs (AMD EPYC).", "r²SCAN+U single point with band energies, 4 runs (16 atoms, 480 k-points, spin-polarised): from 48 s (bands at 15 k-points) to 77 s (bands at 322 k-points) on 16 vCPUs (AMD EPYC), summing to 4.0 min.", "r²SCAN+U single point with density of states (16 atoms, 120 k-points, 960-point k-mesh for the density of states, spin-polarised): 38 s on 16 vCPUs (AMD EPYC).", "r²SCAN+U+SOC single point with density of states (16 atoms, 120 k-points, 960-point k-mesh for the density of states): 12 min on 16 vCPUs (AMD EPYC).", "r²SCAN+U+SOC single point with band energies (16 atoms, 120 k-points, bands at 15 k-points): 4.0 min on 16 vCPUs (AMD EPYC).", "Together these used 6.8 vCPU-hours."]}}